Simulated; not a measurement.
{"formula": "Ti5MnFe4", "space_group": "P4/mmm", "property": "magnetic moments under pressure", "method": {"name": "r²SCAN, from cells of slightly less and more volume with the shape and atoms relaxed, at 0 K", "program": "dft", "known_error": "In our tests of r²SCAN on three strongly magnetic metals, the net moment's fall with pressure was within 12% of the measured one in two of them, but three times too small in YFe₂, and in 29 crystals whose d ln m/d ln V was 1 or more, another meta-GGA found no magnetic order in half, and typically differed by a factor of two in the rest."}, "notes": ["The remaining notes are on the crystal's structure and ground state.", "r²SCAN puts the magnetic metals Cr, Fe and Co too low in energy beside many of their compounds, so one that has been made can seem unstable, most of all where that element is among its competing phases.", "r²SCAN can give a metal moments that are too large, or that the real one lacks, and can choose the wrong order."], "caution": "Some of these results are doubtful; see the notes after them.", "structure": {"cell": {"a": 2.942, "c": 14.763}, "sites": [["Ti", "1a", 0, 0, 0], ["Ti", "2g", 0, 0, 0.1996], ["Ti", "2g", 0, 0, 0.3992], ["Mn", "1d", 0.5, 0.5, 0.5], ["Fe", "2h", 0.5, 0.5, 0.099], ["Fe", "2h", 0.5, 0.5, 0.297]], "relaxed_in": "r²SCAN", "starting_structure": "a calculated one from the Open Quantum Materials Database"}, "values": {"log_moment_slope_with_log_volume": null, "hydrostatic_bulk_modulus_GPa": 182}, "ground_state": {"method": "r²SCAN", "program": "dft", "energy_above_hull_meV_per_atom": 7, "magnetic_order": "ferromagnetic", "kind_of_order_is_decided_in_this_method": false}, "notes_on_the_results": {"notes": ["With 2% less and more volume (steps of 0.02 in ln V), and the shape and atoms relaxed, in the same magnetic order, the pressure changes by +3.95 and −3.33 GPa, which is a bulk modulus of 182 GPa. Each 1% of volume changes a by 0.32% and c by 0.37%.", "The integral of the spin density's size, which is 0.25 μB per atom, changes by −24.69% when squeezed and by +42.39% when stretched. Those make no single slope, as where the spin state changes. The squeezed side alone gives a d ln m/d ln V of 12.35 and the stretched side 21.19, and neither counts as a result.", "The remaining notes are on the crystal's structure and ground state.", "The magnetic order is undecided, since the lowest states are too close to rank with confidence."]}, "run_times": {"this_property": ["r²SCAN relaxation in a fixed cell, 5 runs (10 atoms, 676 k-points, spin-polarised): from 31 s (2 steps) to 51 s (4 steps) on 16 vCPUs (AMD EPYC), summing to 3.4 min."]}}